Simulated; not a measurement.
{"material": "amorphous Ta₅₉Al₂₂Hf₁₉ oxide", "family": "amorphous high-κ oxides", "design": {"base": "Ta", "second": "Hf", "second_percent": 19, "third": "Al", "third_percent": 22, "fourth": null, "fourth_percent": 0, "nitrogen": 0}, "nominal_atomic_percent": {"Al": 6.91, "Hf": 5.97, "O": 68.6, "Ta": 18.52}, "method": "One cell of this glass, which learned potentials quenched from the melt and DFT then relaxed. One cell's values scatter about the glass's. Springs kept the hot anions from pairing. So fast a quench leaves more disorder than a real glass has, and the composition may really crystallise or unmix. VASP then calculated the cells in r²SCAN+rVV10 at one k-point, without spin. A cell counts as relaxed if no force is over 0.15 eV/Å. A learned potential proposes how the ions follow a strain or a field, and directions in which it slides are pinned. That can leave one cell's modulus a fifth too high. The moduli are Voigt's averages, an upper bound. Neighbours are counted within 1.32 times the cation's usual distance to its three nearest anions, and their means are over the cations. The mean bond length averages each kind of bond's median. The formation energy is from the elements' crystals and molecules, whose runs had their own cutoff and k-meshes, with no correction. The electrons' responses are plain r²SCAN's. The spectrum is of independent electrons on a finer mesh, with the empty bands raised by HSE06's shift. Tauc's line is fitted where α is 30,000 to 200,000 per cm, and no gap is given where it ends well below the cells' lowest transitions. The index is at 633 nm, from ε∞ in a finite field, with that spectrum's dispersion.", "check_against_measurements": {"summary": "Against measurements on dense films and bulk glasses of oxides and oxynitrides, this method's mean error, and its root-mean-square error in a change, were: density 1% low and 5% (45 cases); Young's modulus 18% low and 21% (29 cases); index 1% high and 3% (34 cases); dielectric constant κ 3% low and 37% (76 cases); Tauc gap 13% low and 23% (31 cases, and 1 with no value). Over amorphous materials of all sorts, they were 1% high and 2% for 50 bond lengths, and 1% high and 13% for 53 coordination numbers. No formation energy or thermal conductivity was compared.", "properties": {"density": {"bar": "met", "least_change_taken_as_resolved": "12%"}, "Young's modulus": {"bar": "missed, with an error in a change of 21% (23% among films), against a bar of 11% and 64% for predicting no change", "least_change_taken_as_resolved": "26%"}, "refractive index": {"bar": "missed, with an error in a change of 4.1% among films, against a bar of 3.5% and 19% for predicting no change", "least_change_taken_as_resolved": "7%"}, "dielectric constant κ": {"bar": "missed, with an error in a change of 37% (45% among films), against a bar of 15% and 90% for predicting no change", "least_change_taken_as_resolved": "57%"}, "Tauc gap": {"bar": "missed, with an error in a change of 23%, against a bar of 9% and 39% for predicting no change", "least_change_taken_as_resolved": "26%"}, "mean bond length": {"bar": "missed, with an error in a change of 2.7% among films, against a bar of 2% and 22% for predicting no change", "least_change_taken_as_resolved": "4%"}, "mean coordination number": {"bar": "missed, with an error in a change of 13% (15% among films), against a bar of 10% and 69% for predicting no change", "least_change_taken_as_resolved": "17%"}}}, "atoms_in_the_cell": {"Al": 7, "Hf": 6, "O": 70, "Ta": 19}, "density_g_per_cm3": 7.115, "youngs_modulus_gpa": 96.894, "mean_coordination": 5.469, "mean_bond_length_angstrom": 1.958, "formation_energy_ev_per_atom": -3.162, "bulk_modulus_gpa": 82.412, "shear_modulus_gpa": 37.151, "failures": [], "structure_from_the_learned_potential": {"cubic_cell_side_angstrom": 11.095, "positions_angstrom": {"Al": [[0.403, 7.327, 4.637], [6.445, 7.537, 5.277], [5.796, 8.52, 9.733], [4.229, 7.726, 6.992], [10.87, 9.549, 9.963], [10.25, 6.949, 9.524], [9.738, 1.279, 9.117]], "Hf": [[9.608, 4.007, 7.967], [8.706, 7.599, 3.251], [1.2, 2.362, 6.809], [2.776, 8.85, 9.492], [9.018, 0.297, 1.602], [4.828, 0.637, 10.999]], "O": [[3.684, 4.585, 4.727], [10.038, 2.894, 9.866], [3.069, 0.559, 0.687], [10.312, 4.187, 1.501], [4.998, 5.333, 10.971], [8.517, 2.081, 0.714], [4.809, 8.393, 5.38], [2.27, 9.23, 2.409], [1.91, 0.838, 2.976], [2.885, 8.91, 7.347], [9.745, 7.428, 5.004], [2.739, 2.185, 5.43], [6.093, 8.352, 0.447], [5.18, 4.481, 8.426], [8.812, 6.336, 1.773], [2.591, 5.171, 9.306], [10.378, 9.498, 6.481], [1.907, 2.038, 8.763], [5.99, 3.827, 5.746], [6.557, 10.962, 0.732], [3.863, 4.898, 1.927], [9.625, 6.167, 7.986], [4.359, 9.919, 10.112], [1.04, 5.728, 4.39], [6.57, 9.729, 8.657], [7.864, 10.753, 5.879], [5.758, 0.877, 6.493], [10.01, 5.513, 10.532], [9.947, 1.61, 2.852], [0.515, 7.209, 6.601], [8.054, 1.173, 8.538], [10.864, 7.47, 2.814], [0.494, 4.38, 7.474], [7.425, 6.207, 4.494], [10.595, 7.877, 0.012], [7.189, 4.535, 0.4], [9.714, 8.525, 8.842], [1.574, 8.668, 4.864], [5.539, 6.406, 6.478], [3.045, 7.352, 10.868], [1.455, 5.771, 1.338], [1.511, 3.557, 2.928], [8.012, 4.225, 9.264], [10.38, 2.052, 7.627], [1.408, 9.692, 10.88], [6.473, 4.092, 3.077], [3.292, 10.458, 5.007], [0.096, 2.831, 5.158], [7.826, 2.292, 4.656], [9.973, 11.051, 10.233], [1.212, 0.366, 6.447], [5.118, 1.318, 3.823], [2.974, 3.52, 10.973], [8.495, 9.217, 1.873], [6.883, 8.407, 3.665], [4.791, 9.607, 2.781], [6.887, 6.966, 9.429], [3.11, 6.313, 6.764], [3.284, 6.976, 3.458], [3.049, 3.744, 7.262], [0.955, 7.032, 9.127], [10.863, 10.686, 1.648], [7.505, 0.055, 3.091], [4.704, 1.849, 9.43], [8.495, 4.238, 6.422], [9.345, 4.37, 3.84], [7.683, 8.065, 6.501], [0.959, 9.682, 8.567], [5.338, 2.362, 1.064], [4.518, 7.77, 8.74]], "Ta": [[4.579, 4.732, 6.454], [6.507, 9.427, 1.882], [9.049, 3.762, 0.136], [1.504, 5.952, 7.706], [10.765, 3.156, 3.411], [7.678, 4.321, 4.731], [1.627, 10.648, 1.465], [1.184, 9.666, 6.636], [3.283, 1.007, 4.212], [6.803, 0.838, 4.66], [9.454, 7.878, 6.942], [2.499, 5.117, 3.417], [3.314, 3.123, 9.171], [6.439, 5.243, 9.647], [10.644, 6.398, 1.224], [3.456, 8.766, 3.899], [2.967, 5.546, 0.111], [5.591, 4.079, 1.491], [7.041, 0.017, 7.527]]}}, "structure_relaxed_by_dft": {"cubic_cell_side_angstrom": 11.073, "positions_angstrom": {"Al": [[0.388, 7.243, 4.654], [6.447, 7.537, 5.268], [5.761, 8.515, 9.743], [4.246, 7.72, 6.989], [10.854, 9.556, 9.932], [10.285, 6.938, 9.496], [9.679, 1.286, 9.092]], "Hf": [[9.578, 4.006, 7.955], [8.689, 7.563, 3.239], [1.182, 2.376, 6.804], [2.748, 8.814, 9.469], [8.979, 0.298, 1.57], [4.835, 0.629, 10.969]], "O": [[3.679, 4.56, 4.718], [10.018, 2.888, 9.839], [3.078, 0.575, 0.695], [10.312, 4.188, 1.493], [4.999, 5.363, 10.966], [8.484, 2.099, 0.703], [4.803, 8.372, 5.367], [2.257, 9.211, 2.397], [1.902, 0.834, 3.0], [2.909, 8.898, 7.34], [9.711, 7.374, 5.003], [2.775, 2.176, 5.485], [6.051, 8.334, 0.475], [5.132, 4.444, 8.422], [8.794, 6.324, 1.739], [2.579, 5.164, 9.321], [10.402, 9.452, 6.436], [1.919, 2.037, 8.737], [5.983, 3.822, 5.735], [6.574, 10.941, 0.719], [3.867, 4.856, 1.923], [9.604, 6.16, 7.983], [4.341, 9.882, 10.109], [1.007, 5.635, 4.375], [6.514, 9.724, 8.644], [7.822, 10.774, 5.941], [5.672, 0.905, 6.439], [10.049, 5.491, 10.495], [9.904, 1.627, 2.825], [0.512, 7.124, 6.58], [7.981, 1.233, 8.551], [10.841, 7.423, 2.829], [0.461, 4.364, 7.457], [7.392, 6.203, 4.459], [10.623, 7.85, 0.007], [7.171, 4.563, 0.376], [9.733, 8.519, 8.825], [1.57, 8.582, 4.854], [5.558, 6.397, 6.486], [3.027, 7.348, 10.886], [1.478, 5.736, 1.385], [1.541, 3.489, 2.893], [7.994, 4.237, 9.263], [10.332, 2.043, 7.602], [1.409, 9.696, 10.844], [6.486, 4.07, 3.059], [3.206, 10.41, 5.033], [0.1, 2.806, 5.137], [7.819, 2.29, 4.639], [9.916, 11.036, 10.211], [1.19, 0.392, 6.43], [5.104, 1.306, 3.797], [3.015, 3.496, 10.945], [8.488, 9.192, 1.869], [6.885, 8.423, 3.679], [4.77, 9.599, 2.8], [6.893, 6.989, 9.423], [3.131, 6.326, 6.705], [3.263, 6.935, 3.439], [2.949, 3.855, 7.258], [1.009, 7.035, 9.07], [10.836, 10.692, 1.622], [7.486, 0.045, 3.079], [4.71, 1.795, 9.36], [8.471, 4.249, 6.41], [9.34, 4.382, 3.834], [7.669, 8.068, 6.49], [0.969, 9.69, 8.531], [5.357, 2.342, 1.019], [4.504, 7.717, 8.746]], "Ta": [[4.569, 4.74, 6.438], [6.495, 9.418, 1.905], [9.029, 3.774, 0.12], [1.558, 5.889, 7.676], [10.753, 3.153, 3.39], [7.66, 4.311, 4.712], [1.626, 10.65, 1.464], [1.225, 9.668, 6.6], [3.282, 0.999, 4.239], [6.789, 0.832, 4.653], [9.447, 7.856, 6.931], [2.489, 5.072, 3.394], [3.339, 3.123, 9.144], [6.419, 5.267, 9.621], [10.642, 6.367, 1.224], [3.42, 8.728, 3.897], [2.982, 5.542, 0.133], [5.597, 4.06, 1.474], [6.934, 0.083, 7.551]]}}, "run_times": ["melt and quench on the learned potential PET-MAD-S 1.6 (with VASP's single points, to correct its pressure), 6 runs (102 atoms): 6,122 to 8,580 s each on 4 vCPUs (AMD EPYC, Intel Xeon).", "r²SCAN+rVV10 relaxation in VASP, 6 runs (102 atoms): 417 to 2,118 s each on 16 vCPUs (AMD EPYC, Intel Xeon).", "r²SCAN response to a field in VASP, 4 runs (102 atoms): 1,890 to 3,212 s each on 16 vCPUs (AMD EPYC).", "r²SCAN+rVV10 force constants in VASP, 4 runs (102 atoms): 664 to 920 s each on 16 vCPUs (AMD EPYC).", "r²SCAN+rVV10 elastic constants in VASP, 6 runs (102 atoms): 1,157 to 1,401 s each on 16 vCPUs (AMD EPYC, Intel Xeon).", "HSE06 levels in VASP, 4 runs (102 atoms): 234 to 467 s each on 16 vCPUs (AMD EPYC).", "r²SCAN optical spectrum in VASP, 4 runs (102 atoms): 640 to 1,152 s each on 16 vCPUs (AMD EPYC)."]}